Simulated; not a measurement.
{"formula": "La2ScGa2", "space_group": "C2/m", "property": "relaxed structure and formation energy", "method": {"name": "r²SCAN", "program": "dft", "known_error": "On alloys and other crystals with few anions or none in our tests, it missed measured formation enthalpies by 0.05 eV per atom and volumes by 1.5% on average. Its competing phases and elements may have used any of our builds. Put on one zero, their energies agreed within 0.13 meV per atom in nine of ten, but about one magnetic run in fifty ended in another state."}, "notes": ["A learned potential took the relaxation's first steps, and DFT finished it. No distortion of lower symmetry was looked for, except any that an order of spins or orbitals brings, so the crystal may be unstable against one.", "The hull is built from a list of measured and predicted phases of these elements, in the same method. Most of those were relaxed by a learned potential and then loosely by DFT, which in a few left the potential's cell as it was.", "In our tests the cohesive energies of 22 transition metals missed by 0.4 eV per atom on average, and a compound carries its elements' errors in proportion.", "The states at the Fermi level are averaged over about 0.1 eV.", "A label such as La1 counts that element's sites, in the structure's order.", "The formation energy is relative to double hcp La, hcp Sc (ferromagnetic in r²SCAN, unlike the real metal; the moments lower that metal by about 40 meV per Sc atom) and α-Ga.", "Our list of phases has no other structure of this formula, so none was compared.", "r²SCAN can give a metal moments that are too large, or that the real one lacks, and can choose the wrong order."], "values": {"formation_energy_eV_per_atom": -0.571, "energy_above_hull_meV_per_atom": 32, "cohesive_energy_eV_per_atom": 4.09, "band_gap_eV": 0.0, "states_at_fermi_level_per_eV_per_atom": 0.66, "unenhanced_sommerfeld_coefficient_mJ_per_K2_per_mol_of_atoms": 1.56, "density_g_per_cm3": 5.6, "volume_Å3_per_atom": 27.41, "magnetic_order": "ferromagnetic", "kind_of_order_is_decided_in_this_method": true, "net_moment_μB_per_formula_unit": 0.39, "dimensions_of_bonding": 3, "is_polar": false, "nearest_neighbours_Å": {"Ga–Ga": 2.59, "Sc–Ga": 2.79, "La–Ga": 3.25}, "neighbours": {"La1": "6 Ga (2 at 3.28, 2 at 3.29 and 2 at 3.33 Å), 4 Sc (2 at 3.48, 1 at 3.56 and 1 at 3.58 Å) and 4 La (1 at 3.99, 2 at 4.00 and 1 at 4.09 Å)", "La2": "6 Ga at 3.25 to 3.72 Å, 2 Sc at 3.70 Å and 6 La (1 at 3.96, 4 at 4.00 and 1 at 4.09 Å)", "Sc": "4 Ga (2 at 2.79, 1 at 2.88 and 1 at 2.91 Å), 2 Sc at 3.44 Å and 6 La at 3.48 to 3.70 Å", "Ga1": "1 Ga at 2.69 Å, 3 Sc (2 at 2.79 and 1 at 2.88 Å) and 5 La (2 at 3.29, 2 at 3.33 and 1 at 3.39 Å)", "Ga2": "1 Ga at 2.59 Å, 1 Sc at 2.91 Å and 7 La (6 at 3.25 to 3.30 and 1 at 3.72 Å)"}, "lowest_mixture_of_other_formulas": [{"formula": "La5Ga3", "space_group": "P4/ncc", "share_of_atoms": 0.533, "formation_energy_eV_per_atom": -0.557, "structure_is_from": "the Materials Project"}, {"formula": "Sc3Ga2", "space_group": "I4/mcm", "share_of_atoms": 0.333, "formation_energy_eV_per_atom": -0.643, "structure_is_from": "the Materials Project"}, {"formula": "LaGa", "space_group": "Cmcm", "share_of_atoms": 0.133, "formation_energy_eV_per_atom": -0.69, "structure_is_from": "the Materials Project"}], "energy_above_that_mixture_meV_per_atom": 32}, "structure": {"cell": {"a": 12.229, "b": 4.546, "c": 11.29, "beta": 119.15}, "sites": [["La", "4i", 0.0133, 0, 0.1832], ["La", "4i", 0.1852, 0, 0.5978], ["Sc", "4i", 0.2769, 0, 0.1259], ["Ga", "4i", 0.374, 0, 0.939], ["Ga", "4i", 0.496, 0, 0.6125]], "relaxed_in": "r²SCAN", "before_relaxation": {"source": "a calculated one from the Alexandria database", "space_group": "C2/m", "cell": {"a": 11.895, "b": 4.628, "c": 11.344, "beta": 119.85}, "sites": [["La", "4i", 0.0195, 0, 0.184], ["La", "4i", 0.1864, 0, 0.6059], ["Sc", "4i", 0.2828, 0, 0.1241], ["Ga", "4i", 0.3708, 0, 0.9337], ["Ga", "4i", 0.4842, 0, 0.6078]]}}, "run_times": {"relaxation_and_ground_state": ["The learned potential PET-MAD, first guess at the structure, which DFT may not use (10 atoms): 14 s on 4 vCPUs (AMD EPYC).", "r²SCAN single point, 2 runs (10 atoms): 24 s (40 k-points, spin-polarised) and 28 s (160 k-points, light settings) on 4 vCPUs (AMD EPYC).", "r²SCAN single point, 18 runs: from 14 s (10 atoms, 384 k-points) to 2.1 min (40 atoms, 96 k-points, spin-polarised) on 16 vCPUs (AMD EPYC), summing to 15 min.", "r²SCAN relaxation, 2 runs (10 atoms): 31 s (162 k-points, 7 steps) and 38 s (160 k-points, spin-polarised, 6 steps) on 16 vCPUs.", "r²SCAN single point with band energies (10 atoms, 384 k-points, bands at 252 k-points, spin-polarised): 64 s on 16 vCPUs (AMD EPYC).", "Together these used 4.7 vCPU-hours."]}}